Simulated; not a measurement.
{"formula": "TiVO4", "space_group": "C222_1", "property": "electronic permittivity and Born charges", "method": {"name": "HSE06 perturbation theory, with the ions held, on the structure from r²SCAN+U (U = 1.4 eV on Ti and 1 eV on V), in its magnetic order", "program": "dft", "known_error": "In our tests of HSE06 on 15 magnetic insulators, beside four in which it gave no value or didn't finish, the electronic permittivity was typically 6% from the measured one, and no crystal's mean error was much over 10%, except in two compounds of Eu, whose values were 20 and 51% too high."}, "notes": ["The indices and the reflectance, at normal incidence, hold well below the gap and above the vibrations, and the polarisability is by Clausius and Mossotti's relation. A single permittivity is a mean over directions, and the single index and the reflectance follow from the mean electronic permittivity. The principal indices are listed lowest first, and the birefringence is their spread.", "Tensors have x along a and y in the plane of a and b, and a Born tensor is that of the atom at its site's listed position, with a row for each direction of the field. An element's sites are numbered in the structure's order.", "The structure's stability wasn't tested in HSE06.", "The remaining notes are on the crystal's structure and ground state.", "r²SCAN+U can choose the wrong magnetic order, or give one to a crystal that really has none.", "A U can give moments to a compound with one d electron that really has none, as it does the metal SrVO₃, and VO₂, whose ions really pair."], "caution": "Some of these results are doubtful; see the notes after them.", "structure": {"cell": {"a": 5.295, "b": 9.607, "c": 5.304}, "sites": [["Ti", "4a", 0.2399, 0, 0], ["V", "4b", 0, 0.2549, 0.25], ["O", "4b", 0, 0.0372, 0.25], ["O", "4b", 0, 0.4493, 0.25], ["O", "8c", 0.2451, 0.2098, 0.0144]], "relaxed_in": "r²SCAN+U (U = 1.4 eV on Ti and 1 eV on V)", "starting_structure": "a calculated one from the Materials Project"}, "values": {"electronic_permittivity": 5.99, "refractive_index": 2.45, "principal_refractive_indices": [2.287, 2.504, 2.547], "birefringence": 0.259, "reflectance_below_the_gap": 0.176, "electronic_polarisability_Å3_per_formula_unit": 10.1, "electronic_permittivity_tensor": [[6.27, 0, 0], [0, 5.23, 0], [0, 0, 6.48]], "born_charges_e": [{"site": "Ti", "mean": 5.99, "tensor": [[6.06, 0, 0], [0, 5.46, -0.41], [0, 1.09, 6.46]]}, {"site": "V", "mean": 6.58, "tensor": [[7.32, 0, -0.47], [0, 4.9, 0], [-1.02, 0, 7.52]]}, {"site": "O1", "mean": -2.91, "tensor": [[-2.91, 0, 1.94], [0, -2.18, 0], [2.49, 0, -3.64]]}, {"site": "O2", "mean": -2.99, "tensor": [[-3.11, 0, -1.95], [0, -3.11, 0], [-1.59, 0, -2.74]]}, {"site": "O3", "mean": -3.34, "tensor": [[-3.67, 0.29, 2.27], [0.28, -2.53, -0.31], [2.36, -0.55, -3.8]]}]}, "ground_state": {"method": "r²SCAN+U", "program": "dft", "energy_above_hull_meV_per_atom": 30, "magnetic_order": "ferromagnetic"}, "notes_on_the_results": {"notes": ["Where the gap without exact exchange is narrow or closed, as it is here, HSE06's electronic permittivity can be far off.", "The remaining notes are on the crystal's structure and ground state.", "Another structure of this formula, one from Alexandria in space group C2/m, lies 25 meV per atom below the crystal."]}, "run_times": {"this_property": ["HSE06 single point (12 atoms, 72 k-points, spin-polarised): 16 min on 16 vCPUs (Intel Xeon).", "HSE06 DFPT permittivity and Born charges with their ground state (12 atoms, 72 k-points, further k-points of its own for the field's response, spin-polarised): 2.2 min on 32 vCPUs (AMD EPYC).", "Together these used 5.3 vCPU-hours."]}}